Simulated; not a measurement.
{"series": "Au adatoms on faces of Pd", "what_changes": "the face", "about": "These values are gathered from the members' own records, and the series may have further members that aren't given here. A pair of members is compared in the methods that have both. The methods disagree on it if two put it in opposite orders, each by more than any stated margin, and it's otherwise too close to tell if one is within that margin. Signs are counted likewise. A percentage is null where the mean size is within the margin. Agreement between methods doesn't show that they're right.", "quantities": [{"quantity": "barrier for hopping, in the easiest direction, in eV", "methods_and_checks": ["Plane-wave PAW in the DFT code. Sites and paths were searched on a learned potential that was corrected to each member's first method, and were converged in every semilocal one, while any hybrid's values are single points. A barrier for hopping is the highest saddle on the lowest route that was found from the adatom's lowest site to a copy of it, less that site's energy. On flat faces, mostly of metals, r²SCAN+rVV10's barriers have a median error of 26% against 87 measurements, which misses our mark of 20%."], "members": [{"member": "Pd(100)", "note": "Its own record lists a doubt.", "PBEsol": 0.705, "r²SCAN+rVV10": 0.664, "RPBE": 0.508}, {"member": "Pd(111)", "note": "Its own record lists a doubt.", "PBEsol": 0.137, "r²SCAN+rVV10": 0.132, "RPBE": 0.11}], "agreement": {"margin": 0.02, "all methods": {"on_each_member's_sign": {"agree": 2, "disagree": 0}, "on_each_pair's_order": {"agree": 1, "disagree": 0}}, "r²SCAN+rVV10 against PBEsol": {"on_each_member's_sign": {"agree": 2, "disagree": 0}, "on_each_pair's_order": {"agree": 1, "disagree": 0}, "mean_difference": -0.023, "mean_absolute_difference_as_percent_of_the_mean_size": 5.5, "mean_absolute_difference_in_changes_between_members_as_percent_of_their_mean_size": 6.3}, "RPBE against PBEsol": {"on_each_member's_sign": {"agree": 2, "disagree": 0}, "on_each_pair's_order": {"agree": 1, "disagree": 0}, "mean_difference": -0.112, "mean_absolute_difference_as_percent_of_the_mean_size": 26.6, "mean_absolute_difference_in_changes_between_members_as_percent_of_their_mean_size": 29.9}}}, {"quantity": "adsorption energy, in eV", "methods_and_checks": ["Plane-wave PAW in the DFT code. Sites and paths were searched on a learned potential that was corrected to each member's first method, and were converged in every semilocal one, while any hybrid's values are single points. An adsorption energy is from the clean slab and the free atom, and is negative where the atom binds. Against 26 measured adsorption energies of metal atoms, nearly all on metals, r²SCAN+rVV10's median error is 26% (0.53 eV; always guessing the measured median gives 15%), and it binds too strongly in 21. That misses our mark of 10%."], "members": [{"member": "Pd(100)", "note": "Its own record lists a doubt.", "PBEsol": -3.637, "r²SCAN+rVV10": -3.702, "RPBE": -2.576}, {"member": "Pd(111)", "note": "Its own record lists a doubt.", "PBEsol": -3.155, "r²SCAN+rVV10": -3.272, "RPBE": -2.239}], "agreement": {"margin": 0.02, "all methods": {"on_each_member's_sign": {"agree": 2, "disagree": 0}, "on_each_pair's_order": {"agree": 1, "disagree": 0}}, "r²SCAN+rVV10 against PBEsol": {"on_each_member's_sign": {"agree": 2, "disagree": 0}, "on_each_pair's_order": {"agree": 1, "disagree": 0}, "mean_difference": -0.091, "mean_absolute_difference_as_percent_of_the_mean_size": 2.7, "mean_absolute_difference_in_changes_between_members_as_percent_of_their_mean_size": 10.8}, "RPBE against PBEsol": {"on_each_member's_sign": {"agree": 2, "disagree": 0}, "on_each_pair's_order": {"agree": 1, "disagree": 0}, "mean_difference": 0.988, "mean_absolute_difference_as_percent_of_the_mean_size": 29.1, "mean_absolute_difference_in_changes_between_members_as_percent_of_their_mean_size": 30.1}}}]}